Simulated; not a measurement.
{"formula": "Fr2CuMoCl6", "space_group": "Fm-3m", "property": "relaxed structure and formation energy", "method": {"name": "r²SCAN+U+rVV10 (U = 2.7 eV on Mo)", "program": "dft", "known_error": "On oxides and halides with a U in our tests, it missed measured formation enthalpies by 0.03 eV per atom and volumes by 2% on average."}, "notes": ["A learned potential took the relaxation's first steps, and DFT finished it. No distortion of lower symmetry was looked for, except any that an order of spins or orbitals brings, so the crystal may be unstable against one.", "The values with spin–orbit coupling rest on a further run, with no atom moved and the spins started along c. All the others leave it out.", "The hull is built from a list of measured and predicted phases of these elements, in the same method. Most of those were relaxed by a learned potential and then loosely by DFT, which in a few left the potential's cell as it was.", "The energies of the metals with a U, and of O₂, F₂ and Cl₂, each have a shift that is fitted to measured formation enthalpies.", "Our list of phases has no other structure of this formula, so none was compared.", "Nearly all the compounds of Fr from which the hull is built are copies of like elements' compounds, so a missing competing phase is likelier than usual.", "r²SCAN binds monovalent Cu in halides too weakly against divalent Cu and the metal, by 0.3 to 0.5 eV for each Cu atom in our tests against measurement. So it makes the real CuCl, CuBr and CuI unstable, and halides with less Cu too stable.", "Francium has no stable isotope, so this crystal is radioactive.", "Its gap is called direct or indirect in the zone of the magnetic cell, which is twice as large as the crystal's primitive cell and folds its bands.", "r²SCAN+U+rVV10 can choose the wrong magnetic order, or give one to a crystal that really has none."], "caution": "Some of these results are doubtful; see the notes after them.", "structure": {"cell": {"a": 10.128}, "sites": [["Fr", "8c", 0.25, 0.25, 0.25], ["Cu", "4a", 0, 0, 0], ["Mo", "4b", 0.5, 0.5, 0.5], ["Cl", "24e", 0.2526, 0, 0]], "relaxed_in": "r²SCAN+U+rVV10 (U = 2.7 eV on Mo)", "before_relaxation": {"source": "a guess, made by putting other elements into another crystal's structure, with its cell estimated from like compounds, by learned potentials and a fit to DFT's volumes", "space_group": "Fm-3m", "cell": {"a": 10.158}, "sites": [["Fr", "8c", 0.25, 0.25, 0.25], ["Cu", "4a", 0, 0, 0], ["Mo", "4b", 0.5, 0.5, 0.5], ["Cl", "24e", 0.2556, 0, 0]]}}, "values": {"formation_energy_eV_per_atom": -1.571, "energy_above_hull_meV_per_atom": 31, "band_gap_eV": 1.36, "gap_is_direct": false, "least_direct_gap_eV": 1.7, "density_g_per_cm3": 5.23, "volume_Å3_per_atom": 25.98, "magnetic_order": "antiferromagnetic", "kind_of_order_is_decided_in_this_method": true, "net_moment_μB_per_formula_unit": 0.0, "formation_energy_with_spin_orbit_eV_per_atom": -1.57, "band_gap_with_spin_orbit_eV": 1.35, "dimensions_of_bonding": 3, "is_polar": false, "nearest_neighbours_Å": {"Mo–Cl": 2.51, "Cu–Cl": 2.56, "Fr–Cl": 3.58}, "neighbours": {"Fr": "12 Cl at 3.58 Å [FrCl₁₂ cuboctahedron]", "Cu": "6 Cl at 2.56 Å [CuCl₆ octahedron]", "Mo": "6 Cl at 2.51 Å [MoCl₆ octahedron]", "Cl": "1 Mo at 2.51 Å, 1 Cu at 2.56 Å (Mo–Cl–Cu 180°) and 4 Fr at 3.58 Å"}, "lowest_mixture_of_other_formulas": [{"formula": "Fr3Mo2Cl9", "space_group": "P6_3/mmc", "share_of_atoms": 0.7, "formation_energy_eV_per_atom": -1.795, "structure_is_by_analogy": true}, {"formula": "FrCuCl3", "space_group": "P6_122", "share_of_atoms": 0.25, "formation_energy_eV_per_atom": -1.385, "structure_is_by_analogy": true}, {"formula": "Cu", "share_of_atoms": 0.05}], "energy_above_that_mixture_meV_per_atom": 31}, "notes_on_the_results": {"notes": ["Through its 6 Cl, Cu shares corners with 6 Mo. Through its 6 Cl, Mo shares corners with 6 Cu. That count leaves out Fr.", "The formation energy is relative to bcc Fr (a calculated form, as the solid has never been made), fcc Cu, Mo's fitted energy and Cl₂'s fitted energy.", "The relaxed crystal is itself among the listed phases, one built by analogy with a form of Cs₂CuMoCl₆.", "Occupations of the d shells' natural orbitals, out of 1 for each spin, with U = 2.7 eV on Mo: Mo, majority 0.99 × 3, 0.37, 0.36 and minority 0.27 × 2, 0.09 × 3.", "The gap in r²SCAN+U+rVV10 may be too narrow, but a U on Mo or W can also open a gap in a crystal that is really a metal."]}, "run_times": {"relaxation_and_ground_state": ["The learned potential PET-MAD, first guess at the structure, which DFT may not use (10 atoms): 11 s on 4 vCPUs (AMD EPYC).", "r²SCAN+U+rVV10 single point, 7 runs: from 18 s (10 atoms, 3×3×3 k-mesh, light settings) to 87 s (20 atoms, 16 k-points, spin-polarised, light settings) on 4 vCPUs (Intel Xeon), summing to 6.2 min.", "r²SCAN+U+rVV10 single point (20 atoms, 108 k-points, spin-polarised): 46 s on 16 vCPUs (Intel Xeon).", "r²SCAN+U+rVV10 relaxation (10 atoms, 4×4×4 k-mesh, spin-polarised, 5 steps): 36 s on 16 vCPUs (Intel Xeon).", "r²SCAN+U+rVV10 single point with band energies, 3 runs (20 atoms, spin-polarised): from 33 s (108 k-points, bands at 14 k-points) to 49 s (108 k-points, bands at 29 k-points) on 16 vCPUs (Intel Xeon), summing to 1.9 min.", "r²SCAN+U+rVV10+SOC single point with band energies (20 atoms, 18 k-points, bands at 11 k-points): 5.2 min on 16 vCPUs (Intel Xeon).", "Together these used 2.7 vCPU-hours."]}}